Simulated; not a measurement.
{"formula": "K3Tm3NpS8", "space_group": "R-3m", "property": "refractive index and optical absorption", "method": {"name": "r²SCAN+rVV10 by independent particles, moved to HSE06's gap, without excitons, local fields, phonons or spin–orbit coupling", "program": "Our DFT code (and our DFT code for the ground state's spin–orbit coupling)", "known_error": "We have no test on magnets or with 4f electrons held in the core, and in our tests on 54 other crystals with direct gaps over 1.2 eV, it missed the refractive index measured below the gap by 3% on average."}, "notes": ["Spin–orbit coupling, which is left out, splits a partly filled f shell, and may change the gap and this spectrum markedly.", "The onsets share the error of HSE06's gap. We have no test on such magnets, and in our tests on four magnetic dioxides of actinides HSE06 missed the measured gap by 0.3 eV on average.", "The remaining notes are on the crystal's structure and ground state.", "Tm is calculated as trivalent, with its 4f electrons held in the core, so their moment and levels are left out. Its PAW file is pslibrary's, regenerated with an added f projector that was set by agreement with VASP.", "Tm's empty 4f level may really lie below the conduction band, and narrow the gap.", "A partly filled 5f shell has several states in r²SCAN, and a calculation can end in one that is up to 0.1 eV per atom above the lowest, with another gap and another ranking of the magnetic orders.", "The ground state's moments on neptunium are the spins alone, without the orbital moments that spin–orbit coupling brings. The real moments on neptunium, and their order, may be quite different, or they may vanish.", "r²SCAN puts the filled 5f levels of neptunium too high and the empty ones too low, so the real gap may be much wider than r²SCAN's.", "With spin–orbit coupling a gap in r²SCAN+rVV10 is usually too narrow, so it needn't be nearer the real one than the gap without.", "r²SCAN+rVV10 can choose the wrong magnetic order, or give one to a crystal that really has none."], "caution": "Some of these results are doubtful; see the notes after them.", "structure": {"cell": {"a": 7.895, "c": 22.028}, "sites": [["K", "9d", 0.5, 0, 0.5], ["Tm", "9e", 0.5, 0, 0], ["Np", "3a", 0, 0, 0], ["S", "6c", 0, 0, 0.2668], ["S", "18h", 0.1666, 0.8334, 0.0661]], "relaxed_in": "r²SCAN+rVV10", "starting_structure": "a calculated one from the Alexandria database"}, "values": {"refractive_index_at_long_wavelengths": 2.09, "electronic_permittivity": 4.37, "refractive_index_at_589_nm": 2.16, "refractive_index_at_589_nm_by_polarisation": {"across c": 2.22, "along c": 2.05}, "birefringence_at_long_wavelengths": 0.139, "birefringence_at_589_nm": 0.169, "abbe_number": 19, "onset_of_direct_absorption_at_1_per_μm_eV": 3.19, "onset_above_band_gap_eV": 0.21, "onset_of_direct_absorption_at_10_per_μm_eV": 4.07, "direct_absorption_at_589_nm_per_μm": 0, "efficiency_of_an_ideal_solar_cell_0.5_μm_thick_by_direct_absorption_percent": 1.3}, "ground_state": {"method": "r²SCAN+rVV10", "program": "Our DFT code, and our DFT code for spin–orbit coupling", "energy_above_hull_meV_per_atom": 11, "magnetic_order_without_4f_moments": "antiferromagnetic"}, "notes_on_the_results": {"notes": ["Every transition is moved up by 1.51 eV, which makes the least direct gap 3.13 eV, as in HSE06. The band gap in HSE06 is 2.98 eV, and without phonons nothing is absorbed between the two.", "The transition across r²SCAN+rVV10's least direct gap is forbidden or nearly so: its Kane energy 2|p|²/m is under 0.01 eV. The first transition at that point whose mean Kane energy is 1 eV or more lies 2.16 eV higher.", "Some polarisation reaches 1 per μm at 3.14 eV, but from 3.55 to 3.77 eV none does, and only at 3.82 eV do they all. By axis, it is first reached at 3.16 eV across c and 3.81 eV along c. In between, the strongest absorption falls back to 0.00 per μm, at 3.66 eV.", "Up to 10 eV, the mean ε₂, smoothed by 0.1 eV, has peaks of 2.0 at 4.4 eV, 5.6 at 6.0 eV and 6.9 at 8.6 eV.", "The mean indices, the absorption, its onsets and the efficiency are from n and k averaged over the three principal polarisations, whose permittivities are the eigenvalues of the complex tensor. The electronic permittivity is the mean of those eigenvalues in the static limit, and so needn't be the mean index squared.", "Sunlight (AM1.5G) offers 2.0 mA/cm² above the band gap of 2.98 eV, of which a film 500 nm thick on a mirror, with no reflection at its front, absorbs 0.5 by direct transitions. With only the radiative loss of a perfect absorber with that gap, a film's efficiency would be 1.3%.", "In a magnet one shift for all transitions is crude, and those within an ion's own shell, which colour many such crystals, are missing. With Np, spin–orbit coupling could lower the edge by anything from almost nothing to about 1.2 eV, and no value from this spectrum is corrected for that. If p, d or f levels of Np form a band edge, spin–orbit coupling mixes them, which can brighten a weak or forbidden transition, though not one that parity forbids, and can shrink the spread between polarisations. The 4f electrons of Tm are held in the core, so every transition from or to them is missing, and the real crystal can absorb light below these onsets. r²SCAN+rVV10 misplaces the f levels of Np, so the transitions from or to them are unreliable.", "The order of its spins splits polarisations that the given structure makes alike, so the spread of the onsets is unsure, and the birefringence may owe something to that order.", "A weaker band lies below the main absorption, and the onset at 1 per μm may be either's.", "The remaining notes are on the crystal's structure and ground state.", "The earlier builds can't add it with PAW files that hold 4f electrons in the core. The runs started from the ground state's moments, but not from its filling of the f orbitals, and may have ended in another. The two runs' gaps are 1.42 eV with the coupling and 1.60 eV without it, and the gap that is given adds that change to the ground state's own. The run with the coupling was started afresh, and also from the state without it. The starts ended within 0.1 meV per atom of each other, and the first is given."]}, "run_times": {"this_property": ["Our DFT code, HSE06 single point with band energies, 2 runs (30 atoms, 15 k-points, bands at 6 k-points, spin-polarised): 18 to 21 min each on 32 vCPUs (Intel Xeon).", "Our DFT code, PBEsol+U single point, 2 runs (30 atoms, 4 k-points, spin-polarised): 45 to 74 s each on 4 vCPUs (Intel Xeon).", "Our DFT code, PBEsol+U search for the lowest filling of the orbitals (30 atoms, 4 k-points, spin-polarised, light settings): 4.2 min on 4 vCPUs (Intel Xeon).", "Our DFT code, r²SCAN+rVV10 single point with independent-particle optics, 2 runs (30 atoms, 64 k-points, spin-polarised): 3.1 min (1 k-point for the optics, 107 empty bands) and 68 min (196 empty bands, k·p interpolation between the k-points) on 16 vCPUs (Intel Xeon).", "Together these used 40 vCPU-hours."]}}